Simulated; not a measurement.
{"formula": "YbTcRhSi2", "space_group": "I-4m2", "property": "Bader charges", "method": {"name": "r²SCAN, with Bader's analysis of the density", "program": "our DFT code", "known_error": "In our tests on over 100 crystals, our DFT code's and VASP's mean charges of an element differed by 0.01 e in the median, and by about 0.3 e at most, in perchlorates, where our DFT code's match a calculation with all the electrons."}, "notes": ["A Bader charge is not an oxidation state: in a salt it's usually smaller, and in an alloy it also counts how the atoms share the space.", "Our own script averages the atoms' charges, and gives any maximum of the density on a bond between two like atoms of a non-metal or metalloid to those atoms.", "The values leave out spin–orbit coupling.", "The remaining notes are on the crystal's structure and ground state.", "r²SCAN binds trivalent Yb too weakly, by about 0.6 eV for each Yb atom beyond its usual error, and divalent YbCl₂ by 0.4, in our tests against measurement. It also puts Yb's filled 4f levels too high, which narrows the gap of a compound of divalent Yb or closes it."], "caution": "Some of these results are doubtful; see the notes after them.", "values": {"mean_charges_e": null}, "structure": {"cell": {"a": 4.183, "c": 9.592}, "sites": [["Yb", "2a", 0, 0, 0], ["Tc", "2c", 0, 0.5, 0.25], ["Rh", "2d", 0, 0.5, 0.75], ["Si", "4e", 0, 0, 0.3682]], "relaxed_in": "r²SCAN", "starting_structure": "a calculated one from the Open Quantum Materials Database"}, "ground_state": {"method": "r²SCAN", "program": "our DFT code", "energy_above_hull_meV_per_atom": 0, "magnetic_order": "antiferromagnetic", "kind_of_order_is_decided_in_this_method": false}, "notes_on_the_results": {"notes": ["A run for this analysis departs from the ground state's: a moment differs by 0.62 μB. So one of the two isn't converged, or they are in different states. For that reason its figures, which follow, don't count as the crystal's values.", "Bader charges, in e, as each element's mean: Yb +1.54, Tc −0.70, Rh −1.15 and Si +0.15.", "The atoms' regions have mean volumes, in Å³, of: Yb 15.3, Tc 19.2, Rh 19.7 and Si 14.9.", "The remaining notes are on the crystal's structure and ground state.", "The magnetic order is undecided, since the lowest states are too close to rank with confidence. DFT often gives a metal weak moments that the real one lacks, so this one's may not be real.", "Spin–orbit coupling takes the ground state's density of states at the Fermi level from 1.02 to 1.84 per eV per atom. So large a change may come from a sharp peak, and is then unreliable.", "Spin–orbit coupling takes the ground state's largest spin moment from 0.30 to 0.20 μB."]}, "run_times": {"this_property": ["Our DFT code, r²SCAN single point with Bader charges (10 atoms, 576 k-points, spin-polarised): 12 min on 16 vCPUs (Intel Xeon)."]}}